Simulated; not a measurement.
{"series": "Ti(CH3)Cl3* + H* → TiCl3* + CH4* on C54-TiSi₂(111)", "what_changes": "the layer that covers the face", "about": "These values are gathered from the members' own records, and the series may have further members that aren't given here. A pair of members is compared in the methods that have both. The methods disagree on it if two put it in opposite orders, each by more than any stated margin, and it's otherwise too close to tell if one is within that margin. Signs are counted likewise. A percentage is null where the mean size is within the margin. Agreement between methods doesn't show that they're right.", "quantities": [{"quantity": "the top above the reactants, in eV", "methods_and_checks": ["Plane-wave PAW DFT. rev-vdW-DF2 made the structures and vibrations, from starts that learned potentials proposed, and r²SCAN+rVV10, optB88-vdW and RPBE are single points on those structures. optB88-vdW is close kin to rev-vdW-DF2, so their agreement shows little. RPBE has no dispersion, so it binds large fragments too weakly, to the slab and to each other. A star marks what is adsorbed. Energies are electronic, with no zero-point energy unless they say so. PET-MAD ran with D3 dispersion. A covered cell keeps its whole layer, and no barrier to getting through that is counted. Against 15 barriers of small molecules on Ru, Rh, Ir and NiAl, derived from measurements (three are those of functionals that match molecular beams, one of them RPBE), the mean absolute error was 0.41 eV (46% of the mean size) in rev-vdW-DF2, 0.50 (55%) in r²SCAN+rVV10, 0.35 (39%) in optB88-vdW and 0.16 (18%) in RPBE. On average rev-vdW-DF2 put the 7 from the gas 0.56 eV (77%) too low, the 5 splittings on the surface 0.29 eV (31%) too low and the 3 recombinations 0.28 eV (22%) too high. In rev-vdW-DF2, 29 differences between them of over 0.2 eV (0.87 on average) were 58% off, and 86% had the right sign. So rev-vdW-DF2 missed our pass mark (0.2 eV and 25%, with differences under 50% off and 85% right in sign). RPBE met it. Trends between faces are barely tested. No measured case had a halogen, a precursor or a large ligand, or was on Mo or a silicide. That check is of clean faces. Among spectators only two values were checked, water's binding among O on Ru and CO's barrier to burning among O on Rh (with 0.44 of a layer, against the measured 0.5), and the mean absolute error was 0.18 eV (20% of the mean size) in rev-vdW-DF2, 0.33 (37%) in r²SCAN+rVV10, 0.18 (21%) in optB88-vdW and 0.27 (30%) in RPBE. These are too few for a pass."], "members": [{"member": "none", "rev-vdW-DF2": 0.86, "r²SCAN+rVV10": 0.85, "optB88-vdW": 0.9, "RPBE": 1.05}, {"member": "H*, 24 in the cell, or 17.6 a nm²", "note": "Its own record lists doubts. ", "rev-vdW-DF2": 1.33, "r²SCAN+rVV10": 1.41, "optB88-vdW": 1.43, "RPBE": 0.87}], "agreement": {"margin": 0.05, "all methods but RPBE": {"on_each_member's_sign": {"agree": 2, "disagree": 0}, "on_each_pair's_order": {"agree": 1, "disagree": 0}}, "all methods": {"on_each_member's_sign": {"agree": 2, "disagree": 0}, "on_each_pair's_order": {"agree": 0, "disagree": 1}}, "r²SCAN+rVV10 against rev-vdW-DF2": {"on_each_member's_sign": {"agree": 2, "disagree": 0}, "on_each_pair's_order": {"agree": 1, "disagree": 0}, "mean_difference": 0.035, "mean_absolute_difference_as_percent_of_the_mean_size": 4.1, "mean_absolute_difference_in_changes_between_members_as_percent_of_their_mean_size": 19.1}, "optB88-vdW against rev-vdW-DF2": {"on_each_member's_sign": {"agree": 2, "disagree": 0}, "on_each_pair's_order": {"agree": 1, "disagree": 0}, "mean_difference": 0.07, "mean_absolute_difference_as_percent_of_the_mean_size": 6.4, "mean_absolute_difference_in_changes_between_members_as_percent_of_their_mean_size": 12.8}, "RPBE against rev-vdW-DF2": {"on_each_member's_sign": {"agree": 2, "disagree": 0}, "on_each_pair's_order": {"agree": 0, "disagree": 1}, "mean_difference": -0.135, "mean_absolute_difference_as_percent_of_the_mean_size": 29.7, "mean_absolute_difference_in_changes_between_members_as_percent_of_their_mean_size": 138.3}}}]}